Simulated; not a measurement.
{"formula": "BaV8O16", "space_group": "P-1", "property": "infrared spectrum", "method": {"name": "PBEsol+U (U = 2.4 eV on V), from the harmonic vibrations at Γ and the Born charges", "program": "dft", "known_error": "In our tests of r²SCAN on 200 measured infrared and Raman lines of 41 crystals, half of the frequencies were within 1.6% and nine in ten within 7%, soft ones worst, but no intensity was compared with a measurement; none of those tests was on a magnet or was in PBEsol+U."}, "notes": ["By symmetry, the optical modes are 36Ag, seen in Raman spectra alone; and 36Au, seen in infrared spectra alone.", "Only a few kinds of bond are examined in naming a mode's motion, so it may also stretch others.", "The lines are at their harmonic, transverse frequencies. Stability away from Γ wasn't calculated. Intensities are areas, averaged over directions and for a mole of the formula as it's written. A relative one has the largest as 100, and is null where symmetry forbids the line. Only the main shares of the kinetic energy are given.", "The remaining notes are on the crystal's structure and ground state.", "In our tests on oxides, the gap in r²SCAN with a U missed measured ones by 0.5 eV on average, and was about as often too wide as too narrow.", "r²SCAN+U can choose the wrong magnetic order, or give one to a crystal that really has none."], "caution": "The crystal's structure or ground state is in some doubt; see the notes after the results.", "structure": {"cell": {"a": 6.013, "b": 7.064, "c": 7.16, "alpha": 87.21, "beta": 78.24, "gamma": 77.89}, "sites": [["Ba", "1a", 0, 0, 0], ["V", "2i", 0.0842, 0.5023, 0.1793], ["V", "2i", 0.1723, 0.8154, 0.5004], ["V", "2i", 0.3361, 0.1856, 0.4885], ["V", "2i", 0.4204, 0.488, 0.8208], ["O", "2i", 0.0228, 0.2958, 0.6354], ["O", "2i", 0.1454, 0.0408, 0.3585], ["O", "2i", 0.161, 0.6369, 0.7042], ["O", "2i", 0.1613, 0.3538, 0.9615], ["O", "2i", 0.3217, 0.6439, 0.0523], ["O", "2i", 0.3265, 0.3671, 0.301], ["O", "2i", 0.3481, 0.9556, 0.6388], ["O", "2i", 0.4794, 0.7011, 0.3797]], "relaxed_in": "r²SCAN+U (U = 1 eV on V)", "starting_structure": "a calculated one from the Alexandria database"}, "values": {"infrared_active_lines": 36, "strongest_line_cm-1": null}, "ground_state": {"method": "r²SCAN+U", "program": "dft", "energy_above_hull_meV_per_atom": 5, "magnetic_order": "ferromagnetic", "kind_of_order_is_decided_in_this_method": false}, "notes_on_the_results": {"notes": ["In r²SCAN+U the gap is under 0.3 eV, so the crystal was relaxed again in PBEsol+U, with a U of 2.4 eV on V. These results are for that crystal, and the structure that is given is the one from which it began. The new cell is 1.0% smaller, and its gap on the k-mesh is 0.22 eV. In PBEsol+U the gap is only 0.22 eV, under the 0.3 eV that we ask of an infrared spectrum. So the spectrum's numbers are only as calculated, and none but the number of lines counts as a value.", "The Born charges, as means over directions and each element's atoms, are 3.02 for Ba, 4.95 for V and −2.66 for O. A line's dipole needn't follow from the mean Born charges, since their principal values run from 2.14 to 3.58 for Ba, from 0.51 to 8.55 for V and from −5.53 to −0.76 for O.", "The remaining notes are on the crystal's structure and ground state.", "The magnetic order is undecided, since the lowest states are too close to rank with confidence.", "The gap depends on the order: in r²SCAN+U and on the same k-points, another state, with opposed spins and no net moment, has a gap that is 0.25 eV wider."]}, "run_times": {"this_property": ["PBEsol+U single point, 4 runs (25 atoms, spin-polarised): from 12 s (36 k-points) to 43 s (192 k-points) on 16 vCPUs (AMD EPYC), summing to 99 s.", "PBEsol+U search for the lowest filling of the orbitals (25 atoms, 12 k-points, spin-polarised, light settings): 1.8 min on 4 vCPUs (AMD EPYC).", "PBEsol+U relaxation (25 atoms, 72 k-points, spin-polarised, 10 steps): 53 s on 16 vCPUs (AMD EPYC).", "PBEsol+U single point with band energies, 3 runs (25 atoms, 160 k-points, spin-polarised): from 35 s (bands at 30 k-points) to 59 s (bands at 252 k-points) on 16 vCPUs (AMD EPYC), summing to 2.2 min.", "PBEsol+U DFPT Γ-point phonons, permittivity and Born charges with their ground state (25 atoms, 160 k-points, further k-points of its own for the field's response, spin-polarised): 21 min on 16 vCPUs (AMD EPYC).", "Together these used 7.1 vCPU-hours."]}}